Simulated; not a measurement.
{"formula": "Na4BiH", "space_group": "C2/m", "property": "effective masses", "method": {"name": "r²SCAN+rVV10 without spin–orbit coupling or phonons, as the bare bands' conductivity masses, averaged over each edge's carriers at 300 K", "program": "The DFT code and BoltzTraP2 26.3.1", "known_error": "Without spin–orbit coupling, masses in compounds of Tl, Pb, Bi, Po or At can be far off, and in our tests on two lead chalcogenides were about four times the measured ones or more."}, "notes": ["A carrier's mass is the harmonic mean over directions.", "The distance to the next band is the least at one k-point, among the states within 0.1 eV of the edge.", "Spin–orbit coupling on its heavy atoms can change the masses markedly.", "Coordinates of k are in the reciprocal axes of the conventional cell.", "The remaining notes are on the crystal's structure and ground state.", "Without spin–orbit coupling, the gap in r²SCAN+rVV10 of a compound of Pb, Bi or Po can be far wider than the real one, as it is in PbTe and Bi₂Te₃.", "With spin–orbit coupling a gap in r²SCAN+rVV10 is usually too narrow, so it needn't be nearer the real one than the gap without."], "caution": "Some of these results are doubtful; see the notes after them.", "values": {"electron_mass_mₑ": 0.42, "electron_masses_by_direction_mₑ": {"at 18° from a": 0.29, "along b": 0.37, "at 18° from the normal to the ab plane": 1.0}, "electron_density_of_states_mass_mₑ": 0.49, "effective_density_of_conduction_states_at_300_K_per_cm3": 8.7e+18, "conduction_bottom_at": "zone-boundary point k = (1, 0, −0.5)", "distance_to_the_next_conduction_band_eV": 0.73, "hole_mass_mₑ": 0.69, "hole_masses_by_direction_mₑ": {"at 2° from c": 0.29, "along b": 1.3, "at 2° from the normal to the bc plane": 10}, "hole_density_of_states_mass_mₑ": 1.4, "effective_density_of_valence_states_at_300_K_per_cm3": 3.9e+19, "valence_top_at": "Γ", "distance_to_the_next_valence_band_eV": 0.13}, "structure": {"cell": {"a": 16.248, "b": 6.778, "c": 5.575, "beta": 101.96}, "sites": [["Na", "4g", 0, 0.2461, 0], ["Na", "4i", 0.1895, 0, 0.1596], ["Na", "8j", 0.1433, 0.2469, 0.6659], ["Bi", "4i", 0.3302, 0, 0.7969], ["H", "4i", 0.0694, 0, 0.8183]], "relaxed_in": "r²SCAN+rVV10", "starting_structure": "a calculated one from the Alexandria database"}, "ground_state": {"method": "r²SCAN+rVV10", "program": "dft", "energy_above_hull_meV_per_atom": 64, "magnetic_order": "none"}, "notes_on_the_results": {"notes": ["With spin–orbit coupling the valence top is at the zone-boundary point k = (1, 0, 0), so the holes' masses may differ from these."]}, "run_times": {"this_property": ["r²SCAN+rVV10 single point with band energies, 5 runs (12 atoms, 32 k-points): from 6 s (bands at 60 k-points) to 21 s (bands at 320 k-points) on 16 vCPUs, summing to 55 s.", "BoltzTraP2, band interpolation and Boltzmann transport (12 atoms, 4 bands, 573 irreducible k-points): 7 s on 4 vCPUs (AMD EPYC).", "Together these used 15 vCPU-minutes."]}}